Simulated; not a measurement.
{"formula": "Th2PON", "space_group": "P3m1", "property": "effective masses", "method": {"name": "r²SCAN without spin–orbit coupling or phonons, as the bare bands' conductivity masses, averaged over each edge's carriers at 300 K", "program": "The DFT code and BoltzTraP2 26.3.1", "known_error": "We have no test on the bands of thorium, whose masses depend strongly on the functional."}, "notes": ["A carrier's mass is the harmonic mean over directions.", "The distance to the next band is the least at one k-point, among the states within 0.1 eV of the edge.", "In reality an actinide's 5f bands are much changed by spin–orbit coupling and by correlation, which are left out, so the figures for any edge that is made of them are only a rough guide.", "The remaining notes are on the crystal's structure and ground state.", "The gap in r²SCAN is typically 20 to 30% too narrow, by our tests."], "values": {"electron_mass_mₑ": 1.2, "electron_masses_by_direction_mₑ": {"in the ab plane": 1.1, "along c": 1.2}, "electron_density_of_states_mass_mₑ": 1.1, "effective_density_of_conduction_states_at_300_K_per_cm3": 2.8e+19, "conduction_bottom_at": "Γ", "distance_to_the_next_conduction_band_eV": 1.33, "hole_mass_mₑ": 1.3, "hole_masses_by_direction_mₑ": {"in the ab plane": 1.2, "along c": 1.7}, "hole_density_of_states_mass_mₑ": 2.9, "effective_density_of_valence_states_at_300_K_per_cm3": 1.2e+20, "valence_top_at": "A", "distance_to_the_next_valence_band_eV": 0.0}, "structure": {"cell": {"a": 4.034, "c": 6.865}, "sites": [["Th", "1a", 0, 0, 0], ["Th", "1b", "1/3", "2/3", 0.4452], ["P", "1c", "2/3", "1/3", 0.714], ["O", "1a", 0, 0, 0.3533], ["N", "1b", "1/3", "2/3", 0.1027]], "relaxed_in": "r²SCAN", "starting_structure": "a calculated one from the Materials Project"}, "ground_state": {"method": "r²SCAN", "program": "dft", "energy_above_hull_meV_per_atom": 0, "magnetic_order": "none"}, "notes_on_the_results": {"notes": ["Two bands meet at the valence top, to within 5 meV."]}, "run_times": {"this_property": ["r²SCAN single point with band energies, 5 runs (5 atoms, 144 k-points): from 5 s (bands at 72 k-points) to 9 s (bands at 320 k-points) on 4 vCPUs (AMD EPYC), summing to 38 s.", "BoltzTraP2, band interpolation and Boltzmann transport (5 atoms, 3 bands, 529 irreducible k-points): 11 s on 4 vCPUs (Intel Xeon).", "Together these used 3.3 vCPU-minutes."]}}